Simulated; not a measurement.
{"formula": "AcNpPO2", "space_group": "Cmcm", "property": "plasma frequency and Fermi velocity", "method": {"name": "r²SCAN", "program": "The DFT code and BoltzTraP2 26.3.1", "known_error": "In our tests on 28 metals, its plasma frequencies missed the measured ones by 13% in the median and were mostly too high, most of all in the magnets Fe and FeSn, at 1.7 and 2.6 times the measured."}, "notes": ["In reality an actinide's 5f bands are much changed by spin–orbit coupling and by correlation, which are left out, so these figures are only a rough guide wherever those bands reach the Fermi level.", "These are the figures of the magnetic order that is given, and can change much with that order.", "The remaining notes are on the crystal's structure and ground state.", "A partly filled 5f shell has several states in r²SCAN, and a calculation can end in one that is up to 0.1 eV per atom above the lowest, with another gap and another ranking of the magnetic orders.", "The ground state's moments on neptunium are the spins alone, without the orbital moments that spin–orbit coupling brings. The real moments on neptunium, and their order, may be quite different, or they may vanish.", "DFT can miss strong correlation in the 5f bands of neptunium, so the real states at the Fermi level may be quite different.", "Without a U, r²SCAN can turn an insulating oxide or halide with moments into a metal.", "r²SCAN can give a metal moments that are too large, or that the real one lacks, and can choose the wrong order."], "caution": "Some of these results are doubtful; see the notes after them.", "structure": {"cell": {"a": 4.073, "b": 12.299, "c": 7.717}, "sites": [["Ac", "4c", 0, 0.2692, 0.25], ["Np", "4a", 0, 0, 0], ["P", "4c", 0, 0.5382, 0.25], ["O", "8f", 0, 0.1657, 0.5563]], "relaxed_in": "r²SCAN", "starting_structure": "a calculated one from the Alexandria database"}, "values": {"plasma_frequency_eV": null, "rms_fermi_velocity_1e5_m_per_s": null, "resistivity_times_mean_free_path_1e-16_ohm_m2": null, "spin_polarisation_of_current_percent": null}, "ground_state": {"method": "r²SCAN", "program": "dft", "energy_above_hull_meV_per_atom": 6, "magnetic_order": "ferromagnetic", "kind_of_order_is_decided_in_this_method": false}, "notes_on_the_results": {"notes": ["The sums over the Fermi surface are at 300 K, without spin–orbit coupling. The plasma frequency is Drude's, unscreened. All electrons are taken to have one mean free path λ, which isn't calculated. Correlations that make electrons heavier are left out. The figures below failed a check, so they are only a guide, and aren't given as values.", "The plasma frequency is 0.40 eV along a, 0.33 along c and 0.02 along b, with a root mean square of 0.30. The root-mean-square velocity is 3.70 × 10⁵ m/s.", "The resistivity times λ is 1200 × 10⁻¹⁶ Ω m² along a, 1700 along c and over 100000 along b, with a harmonic mean of 2100. A product of over 999 isn't given as a value, since it is only rough, and the k-mesh's noise can make it far too low.", "The mean plasma frequency is 0.30 eV for the majority spin and 0.02 eV for the minority spin, which add in squares. In these sums the two spins have 0.00 and 0.00 states per eV and atom. With one relaxation time, the current's spin polarisation is 99%, in favour of the majority spin.", "With under 0.02 states per eV and atom at the Fermi level the sums are unsure, since the k-meshes may miss or misjudge such small pockets of carriers.", "These figures aren't settled: between the two densest k-meshes that were used, the lowest, the middle and the highest plasma frequency differ by 0.01, 0.03 and 0.05 eV, and their root mean square by 11%.", "A plasma frequency under 0.2 eV may be mostly the k-mesh's noise.", "These figures fail our check of the slopes at some points, where the interpolated ones are about 13% too shallow.", "The remaining notes are on the crystal's structure and ground state.", "The magnetic order is undecided, since the lowest states are too close to rank with confidence."]}, "run_times": {"this_property": ["r²SCAN single point with band energies, 25 runs (10 atoms, 576 k-points, spin-polarised): from 43 s (bands at 320 k-points) to 4.5 min (bands at 828 k-points) on 16 vCPUs, summing to 53 min.", "BoltzTraP2, band interpolation and Boltzmann transport, 4 runs (10 atoms, 4 bands): from 2 s (81 irreducible k-points) to 8 s (1,254 irreducible k-points) on 4 vCPUs (AMD EPYC), summing to 15 s.", "BoltzTraP2, band interpolation and Boltzmann transport, 2 runs (10 atoms, 4 bands): 37 s (3,312 irreducible k-points) and 4.2 min (8,840 irreducible k-points) on 32 vCPUs.", "Together these used 17 vCPU-hours."]}}